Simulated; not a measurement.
{"material": "Pm-3m YPt₃(100) on Cmcm NiB(010)", "family": "joints between two conductors", "design": {"substrate": "NiB", "film": "YPt3", "fit": 1}, "method": "One abrupt interface between two stoichiometric slabs in vacuum, at 0 K, with the film strained to the substrate. Indices are on the axes of each space group's standard setting. Each crystal was relaxed beforehand in r²SCAN+rVV10 in VASP. The learned potential PET-MAD ranked its faces and endings, and with D3 chose the arrangement, and but for magnetic metals and some other magnets set the film's thinning and inner displacements and each slab's far face, which DFT holds as they are. r²SCAN+rVV10 in our DFT code (PAW, 480 eV, dipole correction) relaxed up to 6 Å on each side of the interface, and the same atoms of each slab alone, for up to three pairs of endings. The values are those of the pair with the highest work of separation less the cost of its two cuts, which is the potential's less what the bare slabs gain in DFT.", "check_against_measurements": {"summary": "The works were compared with published values for 30 pairs. The 6 pairs of solid elements, whose values rest on estimated surface energies, were 0.27 J/m² off (root mean square), but the 24 of a metal on a carbide, nitride or boride, mostly measured as liquid drops and then raised by 28% (the median by which the solid metals' calculated surface energies exceed their liquids' measured surface tensions), were 1.3 J/m² too high on average, and their differences hardly beat predicting none (1.15 against 1.26 J/m²). The work functions of 41 faces, nearly all of elements, were 0.31 eV off, and 0.11 eV too low on average. Works between other compounds, and the distance, are unchecked. About a fifth of the library was added after this comparison: most of its magnets, ordered alloys and semimetals, every crystal of over 24 atoms, and those with Pr, Nd or a noble gas.", "properties": {"work of separation": {"bar": "missed, with an error in a change of 1.18 J/m², against a bar of 0.45 and 1.44 for predicting no change", "least_change_taken_as_resolved": "1.45 J/m²"}, "contact potential": {"bar": "missed, with an error in a change of 0.41 eV, against a bar of 0.30 and 0.82 for predicting no change", "least_change_taken_as_resolved": "0.45 eV"}}}, "warnings": ["Nothing tests how far the two crystals would react in time, or whether this interface could be grown. Other faces, endings or oxygen contents can give very different values."], "substrate": {"formula": "NiB", "space_group": "Cmcm", "lattice_lengths_A": [2.908, 7.304, 2.959], "face": "(010)", "cells_in_the_ending": 1, "outer_planes_before_relaxing": "Ni, B at 0.6 Å, B at 1.6 Å, Ni at 2.1 Å", "on_the_relaxed_bare_face": "each element's outermost atom lies at a depth of 0.0 Å for Ni and 0.4 Å for B", "bare_work_function_eV": 5.19}, "film": {"formula": "YPt3", "space_group": "Pm-3m", "lattice_lengths_A": [4.088, 4.088, 4.088], "face": "(100)", "cells_in_the_ending": 1, "outer_planes_before_relaxing": "Pt₂, YPt at 2.0 Å", "on_the_relaxed_bare_face": "each element's outermost atom lies at a depth of 0.0 Å for Pt and 1.9 Å for Y", "note": "The lattice lengths are the unstrained crystal's, and the bare levels the strained film's.", "bare_work_function_eV": 5.35}, "fit": "1 cell of YPt₃(100) on 2 of NiB(010), with [001] along [10-1], in 17.2 Å² and 36 atoms; the film is strained by +2.4% and +0.6% in the plane and −1.5% along its normal", "values": {"work_of_separation_J_per_m2": 4.59, "shortest_distance_across_A": 2.15, "contact_potential_eV": 0.17}, "standard_errors": {}, "definitions": {"work_of_separation_J_per_m2": "The energy to part the interface into two relaxed slabs, with the film still strained.", "shortest_distance_across_A": "The shortest distance between an atom of the substrate and one of the film.", "contact_potential_eV": "The film's work function less the substrate's, on the bare faces that join."}, "search": ["the learned potential PET-MAD, with D3's dispersion, relaxed 32 placings of 2 pairs of endings, and has a work of separation of 4.80 J/m² for this one", "NiB ends, before relaxing and in one cell of its face, in Ni, B at 0.6 Å, B at 1.6 Å, Ni at 2.1 Å", "YPt₃ ends, before relaxing and in one cell of its face, in Pt₂, YPt at 2.0 Å"], "other_endings": ["in the same DFT with YPt₃ ending in YPt, Pt₂ at 2.0 Å, which ranks 0.89 J/m² behind: contact potential −1.24 eV and work of separation 3.70 J/m², with a bare work function of 3.94 eV for YPt₃ and Pt–B nearest across (its joined cell's furthest atom, of Pt, moved 0.15 Å)"], "bonding": "shortest distance across 2.15 Å (Pt–B, the film's atom first); contacts within 1.17 times their covalent radii and 0.7 Å of both atoms' shortest: Pt–B 11.6 per nm² at 2.15 Å, Pt–Ni 46.5 per nm² at 2.67–2.70 Å", "structure": {"cell_A": [[2.908, 2.959, 0.0], [-2.908, 2.959, 0.0], [0.0, 0.0, 34.56]], "symbols": "Ni B B Ni Ni B B Ni Ni B B Ni Ni B B Ni Ni B B Ni Ni B B Ni Y Pt Pt Pt Y Pt Pt Pt Y Pt Pt Pt", "substrate_atoms": 24, "positions_from_the_learned_potential_A": [[0.0, 3.7, 6.71], [1.45, 2.22, 7.12], [-1.45, 3.7, 8.15], [-0.0, 2.22, 8.76], [-1.46, 3.7, 10.24], [-0.0, 2.22, 10.81], [-0.0, 0.74, 11.8], [1.45, 2.22, 12.36], [0.0, 3.71, 13.87], [1.46, 2.22, 14.44], [-1.46, 3.7, 15.47], [-0.0, 2.22, 15.89], [0.0, 0.74, 6.71], [-1.45, 2.22, 7.12], [1.45, 3.7, 8.15], [-0.0, 5.18, 8.76], [1.45, 3.7, 10.24], [-0.0, 5.18, 10.81], [0.0, 3.7, 11.8], [-1.45, 2.22, 12.36], [-0.0, 0.73, 13.87], [-1.46, 2.22, 14.44], [1.46, 3.7, 15.47], [-0.0, 5.18, 15.94], [-0.0, 2.22, 27.85], [-0.0, 5.18, 27.56], [1.45, 3.7, 25.72], [-1.45, 3.7, 25.72], [0.0, 2.21, 23.69], [0.0, 5.17, 23.67], [1.46, 3.7, 21.68], [-1.45, 3.69, 21.68], [0.0, 2.22, 19.68], [0.0, 5.18, 19.67], [1.45, 3.7, 17.62], [-1.46, 3.7, 17.62]], "relaxed_positions_A": [[0.0, 3.7, 6.71], [1.45, 2.22, 7.12], [-1.45, 3.7, 8.15], [-0.0, 2.22, 8.76], [-1.46, 3.7, 10.24], [0.0, 2.22, 10.81], [-0.0, 0.74, 11.81], [1.45, 2.22, 12.39], [-0.0, 3.72, 13.88], [1.45, 2.22, 14.46], [-1.45, 3.7, 15.5], [0.0, 2.22, 15.93], [0.0, 0.74, 6.71], [-1.45, 2.22, 7.12], [1.45, 3.7, 8.15], [-0.0, 5.18, 8.76], [1.45, 3.7, 10.24], [0.0, 5.18, 10.81], [-0.0, 3.7, 11.81], [-1.45, 2.22, 12.39], [-0.0, 0.72, 13.88], [-1.45, 2.22, 14.46], [1.45, 3.7, 15.5], [-0.0, 5.18, 15.97], [-0.0, 2.22, 27.84], [-0.0, 5.18, 27.55], [1.45, 3.7, 25.71], [-1.45, 3.7, 25.71], [-0.0, 2.22, 23.67], [0.0, 5.18, 23.65], [1.45, 3.7, 21.66], [-1.45, 3.7, 21.66], [-0.0, 2.22, 19.68], [-0.0, 5.18, 19.64], [1.45, 3.7, 17.65], [-1.46, 3.7, 17.65]], "largest_force_eV_per_A": 0.012}, "run_times": ["structure search with the learned potential PET-MAD and D3 (36 atoms): 70 s on 16 vCPUs (AMD EPYC).", "r²SCAN+rVV10 relaxation of a slab in our DFT code, 5 runs (12 to 36 atoms): 18 to 84 s each on 16 vCPUs (AMD EPYC, Intel Xeon).", "r²SCAN+rVV10 single point of a slab in our DFT code, 5 runs (12 to 36 atoms): 17 to 119 s each on 16 vCPUs (AMD EPYC, Intel Xeon)."]}